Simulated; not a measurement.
{"material": "amorphous Zr₀.₇Sr₀.₃O₁.₂₄N₀.₃₁ on GaN", "family": "amorphous insulators on GaN and silicon carbide", "design": {"channel": "GaN", "host": "Zr", "guest": "Sr", "share": 0.3, "nitrogen": 0.2}, "what": "one cell of amorphous Zr₀.₇Sr₀.₃O₁.₂₄N₀.₃₁", "formula": "Sr12Zr28N12O50", "method": "Quenched from the melt with the learned potential PET-MAD, which also gave the vibrations, and relaxed with its cell in r²SCAN (our DFT code). The gap with vibrations is from one snapshot, so its difference from the gap at rest is noisy. A gap is at Γ. It passes over one filled level for every 20 anions, and up to as many empty ones that are spread over fewer than ten atoms. The optical permittivity is from r²SCAN in VASP.", "check_against_measurements": {"summary": "Barriers for holes were compared with 18 photoemission values from three groups, mostly of simple oxides on GaN. A change of insulator within one group's values was 0.63 eV off, against 1.03 eV for predicting no change, but among the metal oxides alone it was hardly better than predicting no change. Barriers for electrons failed the same check (1.6 eV off, no better than no change), and oxynitrides, the interface's own dipole and the other properties are unchecked.", "properties": {"barrier for holes": {"bar": "missed, with an error in a change of 0.63 eV, where 0.5 was allowed and predicting no change gives 1.03", "least_change_taken_as_resolved": "0.65 eV"}}, "failed": {"barrier for electrons": "an error in a change of 1.63 eV, against a bar of 0.50 and 1.60 for predicting no change"}}, "caveats": ["The hybrid's gaps of these glasses can miss those of real films by about 2 eV either way. Silica's is 9.9 eV against a measured 8.9 (Afanas'ev and Stesmans, 2000), and MgO's barriers on GaN are 2.3 eV for holes and 0.1 for electrons, against a measured 1.2 and 2.8 (Supardan and colleagues, 2019)."], "caution": "Some of these results are doubtful; see the notes after them.", "quench_ps": 13.8, "partly_crystallised": false, "density_g_cm3": 4.901, "optical_permittivity_zz": 4.336, "gap_ev": {"r2scan": 3.257, "hse06": 4.091, "dielectric_dependent_pbe0": 4.684, "dielectric_dependent_pbe0_with_vibrations": 4.601}, "cations": {"Sr": {"anions_around": 6.667, "median_bond_angstrom": 2.584}, "Zr": {"anions_around": 5.821, "median_bond_angstrom": 2.138}}, "largest_force_left_ev_angstrom": 0.034, "structure_from_learned_potential": {"lattice_angstrom": [[11.585, 0.0, 0.0], [0.0, 11.585, 0.0], [0.0, 0.0, 11.585]], "sites_fractional": [["Zr", 0.9157, 0.7524, 0.3525], ["O", 0.5101, 0.2065, 0.9707], ["Zr", 0.9015, 0.4846, 0.2758], ["N", 0.7776, 0.7153, 0.5115], ["Zr", 0.7149, 0.8812, 0.7905], ["O", 0.3836, 0.6808, 0.8717], ["N", 0.5764, 0.7872, 0.7296], ["O", 0.0356, 0.7392, 0.5942], ["O", 0.0025, 0.5519, 0.1404], ["Zr", 0.9202, 0.5923, 0.9893], ["Sr", 0.7162, 0.3609, 0.0126], ["Sr", 0.2283, 0.5422, 0.9328], ["O", 0.4055, 0.3144, 0.739], ["O", 0.0337, 0.5951, 0.8504], ["Sr", 0.0646, 0.8073, 0.8347], ["O", 0.1379, 0.198, 0.458], ["O", 0.6267, 0.1995, 0.6234], ["Sr", 0.2677, 0.0199, 0.1944], ["Zr", 0.9838, 0.4231, 0.7868], ["O", 0.8667, 0.8627, 0.2239], ["O", 0.9214, 0.418, 0.9492], ["O", 0.7522, 0.5906, 0.9883], ["Zr", 0.2884, 0.2681, 0.8488], ["Zr", 0.291, 0.006, 0.9083], ["Zr", 0.547, 0.2114, 0.7883], ["O", 0.5182, 0.5379, 0.6461], ["Zr", 0.7104, 0.0935, 0.5185], ["Zr", 0.1984, 0.341, 0.3454], ["O", 0.3408, 0.3782, 0.9839], ["N", 0.5198, 0.695, 0.446], ["O", 0.5358, 0.4608, 0.3998], ["O", 0.943, 0.9064, 0.441], ["N", 0.2622, 0.678, 0.1013], ["O", 0.6386, 0.1725, 0.3577], ["Zr", 0.888, 0.6378, 0.6406], ["Sr", 0.7144, 0.7643, 0.1145], ["O", 0.6431, 0.9613, 0.1703], ["Sr", 0.2854, 0.0484, 0.6182], ["Zr", 0.0158, 0.8865, 0.1228], ["Zr", 0.3494, 0.8136, 0.4173], ["Zr", 0.1579, 0.6278, 0.2356], ["O", 0.1569, 0.9316, 0.0103], ["Zr", 0.9117, 0.8969, 0.6145], ["N", 0.4282, 0.9379, 0.9921], ["O", 0.0625, 0.0458, 0.2521], ["Zr", 0.6857, 0.598, 0.4104], ["Zr", 0.0127, 0.1334, 0.752], ["Sr", 0.0624, 0.2252, 0.0857], ["Zr", 0.0722, 0.0375, 0.424], ["O", 0.5343, 0.3662, 0.1779], ["N", 0.016, 0.5898, 0.383], ["O", 0.9531, 0.1901, 0.9065], ["O", 0.9429, 0.2766, 0.69], ["O", 0.6213, 0.9597, 0.4365], ["N", 0.8561, 0.775, 0.7454], ["O", 0.2814, 0.2351, 0.2358], ["O", 0.8243, 0.5064, 0.7326], ["O", 0.1776, 0.1271, 0.7913], ["N", 0.4136, 0.8867, 0.276], ["N", 0.7709, 0.4364, 0.4252], ["O", 0.0723, 0.7875, 0.2557], ["O", 0.6293, 0.3568, 0.8254], ["Zr", 0.1393, 0.6036, 0.5153], ["Sr", 0.4328, 0.5554, 0.2245], ["O", 0.2523, 0.4496, 0.4823], ["Zr", 0.6515, 0.3407, 0.3149], ["O", 0.222, 0.9509, 0.4338], ["O", 0.9081, 0.9943, 0.7927], ["Zr", 0.6096, 0.8205, 0.551], ["Zr", 0.8305, 0.0713, 0.9453], ["O", 0.9565, 0.7689, 0.0119], ["O", 0.7278, 0.9143, 0.9652], ["O", 0.7281, 0.1516, 0.0562], ["O", 0.0487, 0.0174, 0.6148], ["O", 0.9351, 0.0352, 0.0731], ["O", 0.8661, 0.1318, 0.459], ["O", 0.5271, 0.6718, 0.0787], ["O", 0.2674, 0.8857, 0.7724], ["O", 0.0288, 0.5043, 0.6225], ["O", 0.7888, 0.3542, 0.2093], ["Sr", 0.6762, 0.4021, 0.6294], ["Zr", 0.5758, 0.0436, 0.0176], ["O", 0.3029, 0.6618, 0.6167], ["N", 0.7903, 0.6323, 0.2763], ["O", 0.1479, 0.3685, 0.8273], ["N", 0.2625, 0.6634, 0.3829], ["Zr", 0.4043, 0.2681, 0.1044], ["O", 0.3948, 0.1028, 0.7978], ["Zr", 0.4194, 0.5524, 0.5146], ["Sr", 0.8217, 0.072, 0.2445], ["Zr", 0.5364, 0.0058, 0.2885], ["Sr", 0.5865, 0.5798, 0.85], ["N", 0.7409, 0.9515, 0.6238], ["O", 0.47, 0.1119, 0.1659], ["O", 0.2679, 0.1601, 0.0064], ["O", 0.4247, 0.8809, 0.5717], ["Sr", 0.9575, 0.322, 0.4957], ["O", 0.2401, 0.4659, 0.2324], ["O", 0.6541, 0.0706, 0.8442], ["Zr", 0.3958, 0.7623, 0.0314], ["Zr", 0.3904, 0.7732, 0.7191], ["O", 0.0317, 0.346, 0.292]]}, "structure_after_r2scan": {"lattice_angstrom": [[11.121, -0.038, 0.152], [-0.038, 11.731, -0.379], [0.152, -0.379, 11.892]], "sites_fractional": [["Zr", 0.9125, 0.7498, 0.3534], ["O", 0.5164, 0.2131, 0.9744], ["Zr", 0.8989, 0.4767, 0.2868], ["N", 0.7724, 0.716, 0.5095], ["Zr", 0.7046, 0.8971, 0.7839], ["O", 0.3868, 0.6913, 0.8724], ["N", 0.5698, 0.8002, 0.7197], ["O", 0.0309, 0.7409, 0.6024], ["O", 0.0126, 0.5213, 0.1406], ["Zr", 0.9278, 0.5834, 0.0053], ["Sr", 0.7105, 0.3559, 0.0137], ["Sr", 0.2503, 0.5439, 0.9163], ["O", 0.4097, 0.3138, 0.7544], ["O", 0.0388, 0.5921, 0.8611], ["Sr", 0.0539, 0.8005, 0.8459], ["O", 0.1337, 0.2046, 0.4508], ["O", 0.627, 0.1959, 0.6239], ["Sr", 0.2611, 0.0367, 0.1933], ["Zr", 0.9794, 0.4335, 0.7787], ["O", 0.8673, 0.8614, 0.2374], ["O", 0.919, 0.4154, 0.9397], ["O", 0.7547, 0.5837, 0.0001], ["Zr", 0.2878, 0.2576, 0.855], ["Zr", 0.2951, 0.9988, 0.9122], ["Zr", 0.5581, 0.2089, 0.793], ["O", 0.5118, 0.5653, 0.6299], ["Zr", 0.7059, 0.0882, 0.5114], ["Zr", 0.2, 0.3396, 0.3498], ["O", 0.3129, 0.3702, 0.9997], ["N", 0.5174, 0.7004, 0.4244], ["O", 0.525, 0.4595, 0.3952], ["O", 0.9554, 0.8966, 0.4506], ["N", 0.2645, 0.66, 0.1039], ["O", 0.6402, 0.1709, 0.3563], ["Zr", 0.8712, 0.6427, 0.6388], ["Sr", 0.7224, 0.7735, 0.1104], ["O", 0.6566, 0.9701, 0.1689], ["Sr", 0.2895, 0.0281, 0.6266], ["Zr", 0.0249, 0.8751, 0.1375], ["Zr", 0.3545, 0.8164, 0.3983], ["Zr", 0.1635, 0.6132, 0.2369], ["O", 0.1822, 0.9066, 0.0275], ["Zr", 0.9192, 0.8976, 0.6177], ["N", 0.44, 0.9373, 0.9815], ["O", 0.0567, 0.0234, 0.2609], ["Zr", 0.6784, 0.5977, 0.4094], ["Zr", 0.0131, 0.1437, 0.7546], ["Sr", 0.0655, 0.3142, 0.0575], ["Zr", 0.0716, 0.0403, 0.4287], ["O", 0.5382, 0.3677, 0.1735], ["N", 0.0136, 0.5906, 0.3837], ["O", 0.962, 0.1876, 0.9151], ["O", 0.9378, 0.2805, 0.693], ["O", 0.5899, 0.965, 0.4372], ["N", 0.8461, 0.7819, 0.7453], ["O", 0.295, 0.2344, 0.246], ["O", 0.8058, 0.5175, 0.7301], ["O", 0.18, 0.1191, 0.795], ["N", 0.4112, 0.8777, 0.2418], ["N", 0.7667, 0.434, 0.4224], ["O", 0.0744, 0.7702, 0.2575], ["O", 0.6347, 0.3588, 0.8257], ["Zr", 0.1325, 0.6072, 0.519], ["Sr", 0.4502, 0.559, 0.2081], ["O", 0.2473, 0.4548, 0.4812], ["Zr", 0.6472, 0.3359, 0.3119], ["O", 0.2358, 0.9629, 0.4269], ["O", 0.9141, 0.9976, 0.787], ["Zr", 0.6016, 0.8262, 0.5469], ["Zr", 0.8459, 0.0628, 0.9504], ["O", 0.9529, 0.7575, 0.0257], ["O", 0.7202, 0.9159, 0.9578], ["O", 0.7403, 0.1514, 0.0587], ["O", 0.0531, 0.0288, 0.6115], ["O", 0.9441, 0.0065, 0.0654], ["O", 0.8715, 0.123, 0.4521], ["O", 0.5278, 0.6863, 0.0692], ["O", 0.2597, 0.8818, 0.7755], ["O", 0.0182, 0.509, 0.6216], ["O", 0.7908, 0.3447, 0.2071], ["Sr", 0.6439, 0.4051, 0.6287], ["Zr", 0.5815, 0.048, 0.0182], ["O", 0.2841, 0.6505, 0.6238], ["N", 0.7861, 0.6254, 0.2753], ["O", 0.1404, 0.3578, 0.8256], ["N", 0.265, 0.666, 0.3898], ["Zr", 0.4005, 0.2697, 0.1061], ["O", 0.4023, 0.1008, 0.8029], ["Zr", 0.4072, 0.5646, 0.4987], ["Sr", 0.8397, 0.0902, 0.2358], ["Zr", 0.5358, 0.0075, 0.2783], ["Sr", 0.6081, 0.6031, 0.8534], ["N", 0.7388, 0.953, 0.6135], ["O", 0.4753, 0.1144, 0.1639], ["O", 0.2677, 0.1537, 0.0099], ["O", 0.41, 0.8606, 0.5662], ["Sr", 0.9488, 0.3179, 0.5001], ["O", 0.2533, 0.4587, 0.2397], ["O", 0.6681, 0.0777, 0.8458], ["Zr", 0.3881, 0.7822, 0.0635], ["Zr", 0.384, 0.7602, 0.7236], ["O", 0.0295, 0.3435, 0.2968]]}, "notes_on_the_results": {"known_limit": "Against 12 measured cases on GaN and SiC, ten of this method's conduction edges were within about 0.8 eV, as often high as low. MgO's was about 3 eV too low, and that of an oxide of Al and Ti 1.5 eV too high. So a change in the barrier for electrons between insulators was no better than predicting none. "}, "run_times": ["r²SCAN and HSE06 on the channel's crystal in our DFT code (4 atoms): 11 s on 16 vCPUs (Intel Xeon).", "melt, quench and vibrations of the glass with PET-MAD, 6 runs (102 atoms): 1,899 to 3,246 s each on 4 vCPUs (AMD EPYC).", "r²SCAN relaxation of the glass in our DFT code, 6 runs (102 atoms): 180 to 456 s each on 16 vCPUs (AMD EPYC, Intel Xeon).", "levels of the glass in our DFT code, once with HSE06 and twice with dielectric-dependent PBE0, 6 runs (102 atoms): 220 to 467 s each on 16 vCPUs (AMD EPYC, Intel Xeon).", "melt and quench of the insulator on the channel with PET-MAD, 10 runs (278 atoms): 698 to 2,138 s each on 16 vCPUs (AMD EPYC, Intel Xeon).", "r²SCAN relaxation of the stack in our DFT code, 10 runs (368 atoms): 412 to 1,129 s each on 16 vCPUs (AMD EPYC, Intel Xeon)."]}